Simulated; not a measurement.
{"formula": "Y2H4Se", "space_group": "R-3m", "property": "band gap", "method": {"name": "HSE06, without phonons or spin–orbit coupling, but for the values that name the coupling", "program": "dft", "known_error": "In our tests on 150 semiconductors to which it gave 1 to 4 eV, HSE06 missed the measured gap by 0.3 eV on average, and was up to about 1 eV too narrow in ionic ones."}, "notes": ["HSE06's band edges were sought on its k-mesh, at points where the ground state's bands lie at or near their edges, and where its own levels pointed to a narrower gap. So a place that symmetry doesn't fix is usually taken from those bands, and is only rough.", "Coordinates of k are in the reciprocal axes of the conventional cell."], "values": {"band_gap_eV": 1.92, "gap_type": "indirect", "valence_top_at": "Γ", "conduction_bottom_at": "near k = (0.15, 0.15, 0)", "least_direct_gap_eV": 2.21, "least_direct_gap_at": "Γ", "band_gap_with_spin_orbit_eV": 1.92}, "structure": {"cell": {"a": 3.765, "c": 21.513}, "sites": [["Y", "6c", 0, 0, 0.2411], ["H", "6c", 0, 0, 0.1377], ["H", "6c", 0, 0, 0.4337], ["Se", "3a", 0, 0, 0]], "relaxed_in": "r²SCAN", "starting_structure": "a calculated one from the Alexandria database"}, "ground_state": {"method": "r²SCAN", "program": "dft", "energy_above_hull_meV_per_atom": 0, "band_gap_eV": 1.55, "magnetic_order": "none"}, "notes_on_the_results": {"notes": ["Spin–orbit coupling doesn't change the gap in r²SCAN on this structure, and so is taken not to change HSE06's."]}, "run_times": {"this_property": ["HSE06 single point with band energies (7 atoms, 108 k-points, bands at 3 k-points): 9 s on 16 vCPUs (AMD EPYC).", "r²SCAN+SOC single point with band energies (7 atoms, 108 k-points, with a search for the band edges over many further k-points): 5 s on 16 vCPUs (AMD EPYC).", "Together these used 3.7 vCPU-minutes.", "Of these, the runs added for a study of the band edges with spin–orbit coupling (methods run: r²SCAN+SOC) used 80 vCPU-seconds.", "A calculation may also rest on runs that weren't added for it."]}}